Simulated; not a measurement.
{"formula": "Sb2S3", "space_group": "Pnma", "property": "a dopant's or impurity's charge states, levels and formation energy", "of": {"defect": "interstitial Mn"}, "series": ["Guests between the atoms in Sb2S3 (Pnma)", "Mn between the atoms in different crystals"], "results": {"r²SCAN+rVV10": {"method": {"name": "r²SCAN+rVV10 supercell at one k-point, searched from several starting structures in PBEsol, with more supplied afterwards, corrected for its size, and set against HSE06's band edges, with the energies of the states that are stable or nearly so from a larger supercell of 120 atoms at four k-points", "program": "VASP 6.6.1 for the supercells and the alignment of the band edges, and our DFT code for the host's permittivities, gap in HSE06 and competing phases, with our own scripts for the search, the relaxations and the size correction", "known_error": "As it's run here, against 10 measured levels of interstitials (all in Si or Ge), this method was 0.08 eV off on average, or 7% of the gap (18% at worst), where guessing mid-gap is 27% off. Any that it didn't find in the gap (2) count as at its edge. That passed our mark. The tests of the method as it's run here weren't blind: the calculation, and our rules for which values count, were refined after results on those cases had been seen, though nothing was fitted to them. Formation energies were checked only for 8 interstitial 3d metals in Si, and were 0.43 eV (16%) from measured ones on average, and mostly too low.", "formation_energies": "They are VASP's, all lowered by 0.02 eV, which is our DFT code's difference from it on single points at a charge of +2, each with its own elements. That is because VASP's PAW files here are lighter."}, "values": {"host_band_gap_in_HSE06_eV": 1.83, "stable_charges": [6, 3, 2, -2, -3], "further_charges_may_be_stable": true, "transition_levels": [{"charges": "+6/+3", "above_valence_band_eV": 0.2, "below_conduction_band_eV": 1.62}, {"charges": "+3/+2", "above_valence_band_eV": 0.28, "below_conduction_band_eV": 1.55}, {"charges": "+2/-2", "above_valence_band_eV": 1.29, "below_conduction_band_eV": 0.53}, {"charges": "-2/-3", "above_valence_band_eV": 1.78, "below_conduction_band_eV": 0.05}], "formation_energy_with_fermi_level_at_valence_band_top_eV": {"+6": -1.9, "+3": -1.29, "+2": -1.01, "+1": 0.58, "0": 1.65, "-1": 3.12, "-2": 4.17, "-3": 5.94}, "formation_energy_with_fermi_level_in_mid_gap_eV": 0.81, "growth_for_these_energies": {"favours_the_defect": "most", "chemical_potentials_from_elements_at_0_K_eV": {"Mn": -1.8}, "in_equilibrium_with": ["elemental Sb", "solid MnS from the Materials Project"]}, "unpaired_electrons": {"+6": 5, "+3": 4, "+2": 5, "-2": 5, "-3": 4}, "capture_of_a_carrier": {"check_of_the_relaxation_energy": {"method": "r²SCAN+rVV10 in VASP, on its own structures, corrected for each cell's size", "in_the_first_supercell_at_one_k_point_eV": 0.29}, "charge_before": -2, "captures": "hole", "zero_phonon_line_eV": 1.05, "relaxation_energy_eV": 0.29, "mean_phonon_energy_meV": 19, "huang_rhys_factor": 15.7, "classical_barrier_to_nonradiative_capture_eV": 0.49, "emission_peak_if_radiative_eV": 0.75, "emission_width_at_300_K_eV": 0.3}}, "bader_charges": {"method": "Bader's partition of r²SCAN+rVV10's density in our DFT code, on VASP's structures and spins, in units of e. They are usually much smaller than formal charges.", "by_the_cell's_charge": {"+6": {"guest": 1.23, "nearest_neighbours": [{"element": "S", "count": 4, "mean_charge": -0.76, "in_the_perfect_crystal": -0.85}]}, "+3": {"guest": 1.23, "nearest_neighbours": [{"element": "Sb", "count": 1, "mean_charge": 1.18, "in_the_perfect_crystal": 1.28}, {"element": "S", "count": 4, "mean_charge": -0.88}]}, "+2": {"guest": 1.2, "nearest_neighbours": [{"element": "S", "count": 4, "mean_charge": -0.94, "in_the_perfect_crystal": -0.85}]}, "−2": {"guest": 1.19, "nearest_neighbours": [{"element": "Sb", "count": 1, "mean_charge": 0.71, "in_the_perfect_crystal": 1.28}, {"element": "S", "count": 5, "mean_charge": -0.94}]}, "−3": {"guest": 1.17, "nearest_neighbours": [{"element": "Sb", "count": 1, "in_the_perfect_crystal": 1.28}, {"element": "S", "count": 5, "mean_charge": -0.94}]}}}, "second_code": {"method": "Our DFT code repeated the stable states in r²SCAN+rVV10 as single points on VASP's structures and spins, with its own PAW files and its own energies of the elements. It then searched each for a lower electronic state, with the spin free and the atoms held. The structures, the band edges, any change in a larger supercell and any hydrogen-like estimate are taken from the first calculation, so those aren't checked.", "levels_above_valence_band": {"(+6/+3)": {"VASP_eV": 0.2, "dft_eV": 0.21, "difference_as_percent_of_the_gap": 0.3}, "(+3/+2)": {"VASP_eV": 0.28, "dft_eV": 0.3, "difference_as_percent_of_the_gap": 1.3}, "(+2/−2)": {"VASP_eV": 1.29, "dft_eV": 1.31, "difference_as_percent_of_the_gap": 0.7}, "(−2/−3)": {"VASP_eV": 1.78, "dft_eV": 1.78, "difference_as_percent_of_the_gap": 0.1}}, "formation_energy_from_the_elements_in_mid_gap": {"VASP_eV": -0.96, "dft_eV": -0.98, "difference_as_percent": -2.1}, "search_by_charge": {"+6": "It found no state more than 0.05 eV lower.", "+3": "It found no state more than 0.05 eV lower.", "+2": "It found no state more than 0.05 eV lower.", "−2": "It found no state more than 0.05 eV lower.", "−3": "It found no state more than 0.05 eV lower."}}}, "HSE06": {"method": {"name": "HSE06 supercell at one k-point, with the atoms relaxed from where r²SCAN+rVV10 left them after a search in PBEsol, and also from where the other hybrid did, and from the structures that were supplied afterwards, and corrected for its size, with r²SCAN+rVV10's changes of energy in a larger supercell of 120 atoms at four k-points", "program": "Our DFT code, after the semilocal runs in VASP 6.6.1, with our own scripts for the search, the relaxations and the size correction", "known_error": "As it's run here, against 9 measured levels of interstitials (all in Si or Ge), this method was 0.13 eV off on average, or 12% of the gap (28% at worst), where guessing mid-gap is 26% off. Any that it didn't find in the gap (2) count as at its edge. That missed our pass mark, since it lacked over a fifth of the levels. It gave no value for 1 more. The tests of the method as it's run here weren't blind: the calculation, and our rules for which values count, were refined after results on those cases had been seen, though nothing was fitted to them."}, "values": {"host_band_gap_eV": 1.84, "stable_charges": null, "transition_levels": [{"charges": "+6/+2", "above_valence_band_eV": null, "below_conduction_band_eV": null}, {"charges": "+2/-2", "above_valence_band_eV": null, "below_conduction_band_eV": null}]}}, "DD-RSH-CAM": {"method": {"name": "DD-RSH-CAM supercell at one k-point, with the atoms relaxed from where r²SCAN+rVV10 left them after a search in PBEsol, and also from where the other hybrid did, and from the structures that were supplied afterwards, and corrected for its size, with r²SCAN+rVV10's changes of energy in a larger supercell of 120 atoms at four k-points", "program": "Our DFT code, after the semilocal runs in VASP 6.6.1, with our own scripts for the search, the relaxations and the size correction", "known_error": "As it's run here, against 9 measured levels of interstitials (all in Si or Ge), this method was 0.23 eV off on average, or 20% of the gap (54% at worst), and mostly too high, where guessing mid-gap is 26% off. Any that it didn't find in the gap (2) count as at its edge. That missed our pass mark, since it lacked over a fifth of the levels. It gave no value for 1 more. The tests of the method as it's run here weren't blind: the calculation, and our rules for which values count, were refined after results on those cases had been seen, though nothing was fitted to them."}, "values": {"host_band_gap_eV": 1.81, "stable_charges": null, "transition_levels": [{"charges": "+6/+2", "above_valence_band_eV": null, "below_conduction_band_eV": null}, {"charges": "+2/-2", "above_valence_band_eV": null, "below_conduction_band_eV": null}]}}}, "formation_energy_from_the_elements_in_mid_gap": {"about": "The guest comes from its element at 0 K, and any atom that it replaces returns to its own, so no compound limits their chemical potentials. The Fermi level is in the middle of HSE06's gap, and each method has its own lowest charge there. The elements have r²SCAN's structures and magnetic orders in each method, but for weak moments and moves worth under 0.05 eV, and any change that r²SCAN found in a larger supercell is added in each. Unless it's noted otherwise, the r²SCAN and rev-vdW-DF2 values are VASP's, shifted by our DFT code's difference from it on single points in r²SCAN. The HSE06 value comes from the same code and supercells as its levels, with no dispersion forces. The rev-vdW-DF2 value comes from single points in VASP on r²SCAN's structures and spins, at each charge within 0.5 eV of the lowest in r²SCAN. HSE06's and rev-vdW-DF2's formation energies haven't been checked against measurements.", "r²SCAN+rVV10": {"program": "VASP, shifted towards our DFT code", "charge": 2, "energy_eV": -0.98}, "HSE06": {"no_value": "It isn't settled in this method."}, "rev-vdW-DF2": {"program": "VASP, shifted towards our DFT code", "charge": 2, "energy_eV": -0.23}, "agreement": {"on_the_sign": "they agree", "spread_eV": 0.75, "spread_as_percent_of_the_mean_size": 124}}, "explaining_quantities": {"about": "These are for the first supercell, and the charges that came out stable, except those whose energy is only an estimate. Each functional relaxes from the last one's structure, and stops once it's predicted to gain under 8 meV more (16 in r²SCAN, after its first step), so distances may be a few hundredths of an Å off its own minimum, or still the last one's. One k-point can split bonds that should be equal, by as much as 6% for a soft centre in a narrow gap, and so a splitting of that size doesn't show a real distortion. A guest's move off its site may be false too. Orbitals are Kohn–Sham ones at the supercell's one k-point, which misses the band edges, and count from that functional's own valence-band top with no correction for the cell's charge, so they aren't transition levels. The nearest atoms needn't all be bonded.", "host_band_edges_on_r²SCAN+rVV10's_structure_with_the_mean_potentials_aligned": {"r²SCAN+rVV10": {"valence_band_top_eV": 0.0, "conduction_band_bottom_eV": 1.45}, "HSE06": {"valence_band_top_eV": -0.23, "conduction_band_bottom_eV": 1.6}}, "host_static_permittivity_in_r²SCAN_principal_values": [11.1, 76.5, 126.2], "r²SCAN+rVV10": {"moments_and_shares": "within VASP's atomic spheres", "by_charge": {"+6": {"nearest_atoms_Å": {"S": [2.39, 2.43, 2.51, 2.54]}, "largest_move_of_a_host_atom_Å": 1.69, "the_cell's_moment_μB": 5, "moment_on_the_guest_μB": 4.3, "highest_filled_orbital": {"eV": -0.14, "percent_on_the_guest": 5}, "lowest_empty_orbital": {"eV": 0.67, "percent_on_the_guest": 4}}, "+3": {"nearest_atoms_Å": {"S": [2.34, 2.39, 2.45, 2.46], "Sb": [2.64]}, "largest_move_of_a_host_atom_Å": 0.73, "the_cell's_moment_μB": 4, "moment_on_the_guest_μB": 3.85, "highest_filled_orbital": {"eV": -0.11, "percent_on_the_guest": 3}, "lowest_empty_orbital": {"percent_on_the_guest": 35}}, "+2": {"nearest_atoms_Å": {"S": [2.33, 2.35, 2.38, 2.39]}, "largest_move_of_a_host_atom_Å": 0.24, "the_cell's_moment_μB": 5, "moment_on_the_guest_μB": 4.22, "highest_filled_orbital": {"eV": -0.07, "percent_on_the_guest": 15}, "lowest_empty_orbital": {"eV": 1.62, "percent_on_the_guest": 14}}, "-2": {"nearest_atoms_Å": {"S": [2.43, 2.56, 2.58, 2.62, 2.63], "Sb": [2.94]}, "largest_move_of_a_host_atom_Å": 2.56, "the_cell's_moment_μB": 5, "moment_on_the_guest_μB": 4.32, "highest_filled_orbital": {"percent_on_the_guest": 23}, "lowest_empty_orbital": {"eV": 1.63, "percent_on_the_guest": 3}}, "-3": {"nearest_atoms_Å": {"S": [2.43, 2.53, 2.55, 2.66, 2.67], "Sb": [2.77]}, "largest_move_of_a_host_atom_Å": 2.46, "the_cell's_moment_μB": 4, "moment_on_the_guest_μB": 4.27, "highest_filled_orbital": {"eV": 1.08, "percent_on_the_guest": 5}, "lowest_empty_orbital": {"eV": 1.6, "percent_on_the_guest": 3}}}}, "HSE06": {"moments_and_shares": "Hirshfeld's and Voronoi's, in our DFT code", "by_charge": {"+6": {"is_settled": false, "nearest_atoms_Å": {"S": [2.43, 2.46, 2.54, 2.56]}, "largest_move_of_a_host_atom_Å": 1.75, "the_cell's_moment_μB": 5, "moment_on_the_guest_μB": 4.54, "highest_filled_orbital": {"eV": -0.19, "percent_on_the_guest": 1}, "lowest_empty_orbital": {"eV": 1.17, "percent_on_the_guest": 3}}, "+2": {"is_settled": false, "nearest_atoms_Å": {"S": [2.34, 2.38, 2.41, 2.41]}, "largest_move_of_a_host_atom_Å": 0.24, "the_cell's_moment_μB": 5, "moment_on_the_guest_μB": 4.42, "highest_filled_orbital": {"eV": -0.18, "percent_on_the_guest": 1}, "lowest_empty_orbital": {"eV": 2.13, "percent_on_the_guest": 4}}, "-2": {"is_settled": false, "nearest_atoms_Å": {"S": [2.45, 2.57, 2.59, 2.63, 2.65], "Sb": [2.97]}, "largest_move_of_a_host_atom_Å": 2.64, "the_cell's_moment_μB": 5, "moment_on_the_guest_μB": 4.49, "highest_filled_orbital": {"eV": 0.38, "percent_on_the_guest": 4}, "lowest_empty_orbital": {"eV": 2.09, "percent_on_the_guest": 1}}}}, "DD-RSH-CAM": {"moments_and_shares": "Hirshfeld's and Voronoi's, in our DFT code", "by_charge": {"+6": {"is_settled": false, "nearest_atoms_Å": {"S": [2.46, 2.49, 2.61, 2.72, 2.85]}, "largest_move_of_a_host_atom_Å": 1.83, "the_cell's_moment_μB": 5, "moment_on_the_guest_μB": 4.7, "highest_filled_orbital": {"eV": -0.24, "percent_on_the_guest": 1}, "lowest_empty_orbital": {"eV": 1.25, "percent_on_the_guest": 2}}, "+2": {"is_settled": false, "nearest_atoms_Å": {"S": [2.37, 2.42, 2.44, 2.45]}, "largest_move_of_a_host_atom_Å": 0.26, "the_cell's_moment_μB": 5, "moment_on_the_guest_μB": 4.59, "highest_filled_orbital": {"eV": -0.2, "percent_on_the_guest": 0}, "lowest_empty_orbital": {"eV": 2.09, "percent_on_the_guest": 5}}, "-2": {"is_settled": false, "nearest_atoms_Å": {"S": [2.46, 2.59, 2.6, 2.65, 2.66], "Sb": [2.95]}, "largest_move_of_a_host_atom_Å": 2.64, "the_cell's_moment_μB": 5, "moment_on_the_guest_μB": 4.62, "highest_filled_orbital": {"percent_on_the_guest": 2}, "lowest_empty_orbital": {"eV": 2.06, "percent_on_the_guest": 1}}}}}, "structure": {"host": {"relaxed_in": "r²SCAN+rVV10", "relaxed_by": "our DFT code", "cell": {"a": 11.467, "b": 3.841, "c": 11.223}, "sites": [["Sb", "4c", 0.029, 0.25, 0.1735], ["Sb", "4c", 0.3524, 0.25, 0.9652], ["S", "4c", 0.0497, 0.25, 0.6223], ["S", "4c", 0.2047, 0.25, 0.3092], ["S", "4c", 0.3759, 0.25, 0.561]], "starting_structure": "a calculated one from the Materials Project"}, "defect_in_r²SCAN+rVV10": {"supercell_vectors_Å": [[0.0, 0.0, -11.223], [0.0, -11.467, 0.0], [-11.522, 0.0, 0.0]], "the_16_nearest_atoms_from_the_guest_by_charge_Å": {"+6": [["S", 2.38, 0.14, -0.03], ["S", 0.1, -0.89, 2.25], ["S", -1.81, 1.4, -1.03], ["S", 0.01, -2.29, -1.1], ["Sb", 0.32, -0.68, -3.02], ["S", 0.15, 2.8, 1.6], ["Sb", 2.29, -2.14, 1.09], ["Sb", -1.72, -2.53, 1.7], ["S", -1.63, 1.66, -3.05], ["Sb", -1.64, 3.78, -0.08], ["Sb", 2.15, 3.57, -0.47], ["S", -3.5, -0.96, 2.3], ["Sb", -1.69, 1.53, 3.71], ["S", 2.27, 1.97, -3.16], ["Sb", 4.02, -0.63, -1.89], ["Sb", -3.85, -0.82, -2.23]], "+3": [["S", -0.37, -1.2, 1.98], ["S", 1.31, -1.85, -0.76], ["S", -1.96, 1.47, 0.0], ["S", 1.84, 1.63, -0.03], ["Sb", -0.19, 0.51, -2.58], ["S", -2.26, -2.17, -0.8], ["Sb", -0.37, -3.28, 0.46], ["Sb", -0.12, 2.59, 2.3], ["S", 3.46, -1.06, 2.03], ["Sb", 3.71, 0.53, -1.83], ["S", -0.16, 2.84, -3.08], ["S", 1.75, -0.19, -3.87], ["Sb", -1.96, 3.79, -1.01], ["S", -2.15, -0.2, -3.86], ["Sb", 1.86, 3.93, -1.0], ["Sb", -4.07, 0.44, -1.9]], "+2": [["S", -0.01, 2.25, -0.59], ["S", -0.01, -1.79, -1.52], ["S", -1.86, -0.76, 1.28], ["S", 1.87, -0.75, 1.28], ["Sb", 1.94, 0.96, -2.68], ["Sb", -2.01, 0.96, -2.66], ["Sb", 2.0, -2.85, -0.15], ["Sb", -1.98, -2.87, -0.17], ["Sb", 0.03, -1.46, 3.24], ["Sb", -1.94, 3.07, 1.54], ["Sb", 1.94, 3.07, 1.53], ["S", 0.03, -3.67, 2.13], ["S", -0.02, 0.29, -4.35], ["S", 3.82, 2.09, -0.78], ["S", 3.85, -1.7, -1.44], ["S", -3.85, -1.71, -1.45]], "-2": [["S", 0.04, 2.2, -1.02], ["S", -1.83, -0.89, -1.55], ["S", 1.84, -0.96, -1.52], ["S", -1.84, 0.69, 1.74], ["S", 1.86, 0.71, 1.72], ["Sb", -0.12, -2.4, 1.68], ["Sb", -1.89, 2.96, 0.77], ["Sb", 1.91, 2.99, 0.73], ["Sb", 3.75, -0.41, 0.13], ["Sb", 1.95, 1.03, -3.07], ["Sb", -3.79, -0.34, 0.06], ["Sb", -1.93, 1.09, -3.1], ["S", 2.29, -2.87, 1.03], ["S", -2.67, -2.85, 0.54], ["S", 0.04, 3.44, 2.59], ["S", 0.01, -0.04, -4.32]], "-3": [["S", 0.05, 2.25, -0.92], ["S", -1.86, -0.78, -1.52], ["S", 1.87, -0.87, -1.51], ["S", 1.86, 0.76, 1.75], ["S", -1.82, 0.8, 1.79], ["Sb", -0.41, -2.25, 1.57], ["Sb", 1.91, 3.04, 0.76], ["Sb", -1.85, 3.08, 0.83], ["S", 2.24, -2.74, 1.1], ["Sb", 3.71, -0.38, 0.21], ["Sb", 1.99, 1.15, -3.02], ["Sb", -3.8, -0.2, 0.1], ["Sb", -1.92, 1.21, -3.06], ["S", -2.76, -2.76, 0.53], ["S", 0.03, 0.08, -4.25], ["S", 0.07, 3.55, 2.64]]}}}, "notes": {"on all the methods": ["Charges from +7 to −3 were calculated, in a supercell of 60 atoms whose images lie 11.2 Å apart. There, at one mean-value k-point, away from Γ, VASP relaxed 349 defect structures with PBEsol, and then, with r²SCAN+rVV10, the best at each charge that the defect held. A relaxation stops, often at its first step in the second functional, once it is predicted to gain under 4 meV more in the first or 8 meV in the second (16 after its first step), and that gain is counted. One that runs out of steps may have up to 50 meV left. The size correction (after Kumagai and Oba) uses a static permittivity of 11 to 126 by axis. Of the structures in PBEsol, 192 began from random places, at charges of +7, +6, +4, +3, +2, +1, 0 and −2, and 58 of these came to no usable end. An earlier best structure at each such charge was also relaxed further in PBEsol, towards a tolerance of 0.2 meV. Where PBEsol left other forms near the best there, the lowest few were relaxed in r²SCAN+rVV10 too. Last, 19 in PBEsol began from the best structure of a nearby charge, which led to a lower state at a charge of −1. That stage, with its finds carried to nearby charges, lowered the first supercell's own state by 0.37 eV at +3, 0.21 eV at +1 and 0.73 eV at −1. Since the first supercell's size can decide between close structures, five more of them, at charges of +7, +6, +3 and +2, were relaxed in r²SCAN+rVV10 in a larger one too. No clearly lower state came of that. Afterwards the best structure was relaxed again in r²SCAN+rVV10 with another net moment: 4 μB at +5, 5 μB at 0, 2 μB at −3 and 4 μB at −3. Such starting structures were picked by the spins that a hybrid or a second code had found in a first pass, by close d orbitals, or by the next charge's new spin. That gave a lower state, in the first supercell by 0.47 eV at 0 (from 3 to 5 μB) and 1.33 eV at −3 (from 0 to 4 μB). With 4 μB at +5 it came to no usable end. After all that, three more structures were supplied, since other runs of ours suggested a lower state or a further stable charge. At −1, −2 and −3 there were three that we had reached by relaxations, at this charge or others, from a starting structure with the guest in a host atom's place and that atom beside it. Each was relaxed in r²SCAN+rVV10 in the first supercell and, if it was sound there, in the larger one, which decides. That lowered r²SCAN+rVV10's own state by 0.28 eV at −1, 0.53 eV at −2 and 0.64 eV at −3. Each form that we had reached so was also tried in PBEsol at any nearby charge where it seemed promising, and only the best were supplied.", "But for what was supplied, only its likeliest places and some random ones were calculated, so a lower one may have been missed.", "A guest that takes a host atom's site, and leaves that atom between the others, can count as this defect too, but the search often misses such forms. The values aren't compared with those of the two as separate defects, which may cost less.", "Only the nearest neighbours are listed, so longer bonds may be left out.", "Every value leaves out spin–orbit coupling, which in r²SCAN+rVV10 narrows the host's gap by 0.06 eV (4%).", "The host was relaxed with its symmetry kept. On a coarser k-mesh that both codes took, VASP's gap with the supercell's PAW files differs from our DFT code's in HSE06 by −0.042 eV (−2.3%), and in DD-RSH-CAM by −0.082 eV (−4.5%). The conduction-band bottom is set by our DFT code's gap, so depths below it from VASP's cells would change by as much against VASP's own.", "DD-RSH-CAM's share of exact exchange comes from the electronic permittivity in r²SCAN, and wasn't made self-consistent. Fitted to the screening in the random-phase approximation on r²SCAN's bands, its inverse range is 1.24 Å⁻¹.", "The search can still miss a lower structure. In 91 settled defects of a random sample, twelve further random starting structures at each charge that they held lowered the least energy at some Fermi level by over 0.1 eV in 11, in r²SCAN's first supercell. The median of those falls was 0.4 eV (17% of the gap), and the largest 1.9 eV. Counting unstable charges too, 27 of 424 states fell by over 0.1 eV. This record's search had one more round than was tested there, and how often that still misses a structure wasn't measured.", "At a charge of +3 and +1, the search's last stage replaced its earlier state, for a gain of under 0.5 eV. That earlier state could still be the lower in a larger supercell or a hybrid.", "To scale any error here, 0.1 eV is 5.5% of this crystal's gap in HSE06. The tests and other runs of ours that the methods' notes cite mostly used earlier builds of the programs."], "on r²SCAN+rVV10": ["At a charge of +5, HSE06's search found another spin lower, by up to 2.23 eV. That may not have been run or counted in r²SCAN, so its energy there may be too high, and a level wrong or missing.", "Aligned by the mean electrostatic potential, HSE06's valence-band top lies 0.23 eV below r²SCAN+rVV10's, and its conduction-band bottom 0.15 eV above r²SCAN+rVV10's, whose gap is 1.45 eV with the supercell's settings. Unless it is said below, a deep level stays put while those edges move, so its depth changes by that edge's shift.", "With r²SCAN+rVV10, VASP also relaxed the states that are stable or nearly so in a larger supercell, of 120 atoms whose images lie 16.0 Å apart, and corrected them likewise. That changed their energies by +1.30 eV at +7, +1.00 eV at +6, +0.32 eV at +5, +0.25 eV at +3, +0.07 eV at +2, −0.06 eV at +1, +0.03 eV at 0, +0.02 eV at −1, +0.15 eV at −2 and +0.23 eV at −3. In that cell they and the perfect crystal were last relaxed with four k-points in place of one, which by itself changed their energies by up to 0.03 eV, except that a state with a trapped or a widely spread carrier kept one, and takes that change from a state without it. One more state was run in that cell, but at a charge of +4, a carrier that was held in the first cell didn't stay localised there by our test, which can be too strict, so its energy is less sure. The results include those changes, while the structures and the relaxation that follows a capture are the first cell's. Any other charge takes the change of the nearest one that was repeated. Counting from the valence-band top, the first cell alone gave (+6/+3) at 0.45 eV; (+3/+2) at 0.46 eV; (+2/−2) at 1.27 eV; (−2/−3) at 1.70 eV. A still larger cell might move (+6/+3) and (+3/+2) by up to as much again, either way.", "The level (+6/+3) takes more than one electron at once (negative U), and there the charge +5 lies 0.86 eV higher and +4 lies 0.12 eV higher. The level (+2/−2) takes more than one electron at once (negative U), and there the charge +1 lies 0.30 eV higher, 0 lies 0.07 eV higher and −1 lies 0.25 eV higher.", "At a charge of +3, with four unpaired electrons and 91% of the atoms' spin on one Mn, it has 4 S at 2.34 to 2.46 Å and 1 Sb at 2.64 Å, and one Sb atom has moved 0.7 Å away from it. At a charge of +2, with five unpaired electrons and 94% of the atoms' spin on one Mn, it has 4 S at 2.33 to 2.39 Å. At a charge of +6, with five unpaired electrons and 95% of the atoms' spin on one Mn, it has 4 S at 2.39 to 2.54 Å, and one S atom has moved 1.7 Å off its site, and two S have formed a bond of 2.05 Å. At a charge of −2, with five unpaired electrons and 95% of the atoms' spin on one Mn, it has 5 S at 2.43 to 2.63 Å and 1 Sb at 2.94 Å, and one Sb atom has moved 2.6 Å away from it. At a charge of −3, with four unpaired electrons and 88% of the atoms' spin on one Mn, it has 5 S at 2.43 to 2.67 Å and 1 Sb at 2.77 Å, and one Sb atom has moved 2.5 Å away from it.", "From its element at 0 K, whatever else that would form, it costs 1.80 eV less.", "At a charge of −2 the defect can capture a hole from the valence-band top, which frees 1.05 eV. The atoms then move, by 5.0 amu^½ Å in mass-weighted distance, and give 0.29 eV to phonons, so the emission peaks at 0.75 eV. Of that relaxation, 0.07 eV is the correction for the cell's size, mostly for the ions' polarisation beyond it. The motion and its forces are only those within the cell. By the forces that set off that motion, the phonons' mean energy is 19 meV, and so the Huang–Rhys factor is 16. That makes the band 0.17 eV wide at half its height in the cold, and 0.30 eV at 300 K. The two states' parabolas cross 0.49 eV up, which is the classical barrier to capture without light. Any error in HSE06's gap passes into these energies. This capture is at the level (−1/−2), 1.05 eV above the valence-band top and 0.78 eV below the conduction-band bottom. That isn't among the levels above, since the state at a charge of −1 misses being stable by 0.25 eV where it comes nearest. In that state, with four unpaired electrons and 89% of the atoms' spin on one Mn, it has 5 S at 2.42 to 2.62 Å and 1 Sb at 2.94 Å, and one Sb atom has moved 2.6 Å away from it. Stiff modes rule the phonons' mean energy, so the Huang–Rhys factor is a lower bound. This isn't the light of a transition within Mn's own d or f shells, which wasn't calculated. In our tests of an earlier version of this method in GaN, emission peaks were 0.15 to 0.9 eV too low, or 4 to 26% of its gap.", "At a charge of +7 and −3 at least one starting structure didn't settle, or moved atoms too far out for this cell, and is left out. Where Mn has a partly filled d or f shell, its levels are less sure, since r²SCAN misplaces such a shell. At a charge of +7 the search's last stage found a form 0.6 eV lower in PBEsol. It isn't counted, since it moved atoms too far out for this cell, may have distorted the crystal as a whole, or didn't settle in r²SCAN+rVV10, so such a state isn't ruled out, and the energy and levels at that charge may be off by as much. That near the valence-band top, and at so high a charge, (+6/+3) and (+3/+2) may not lie in the gap at all, given the error of the correction for the cell's size. That near the conduction-band bottom, and at so high a charge, (−2/−3) may not lie in the gap at all, given the error of the correction for the cell's size. At a charge of +6 the correction for the cell's size is −0.1 eV. It takes the charge as a point, and hasn't been tested here at so high a charge, so what rests on that state is less sure than usual. The study stops at a charge of −3, though the defect may have room for more electrons. So a level may be missing, and the formation energy too high where the Fermi level is high.", "At a charge of +7 a lower form was found that couldn't be counted, and it may be stable.", "These numbers aren't settled, and are only for information. With the Fermi level at the valence-band top, the formation energy came out at −1.56 eV at a charge of +7.", "With the Fermi level less than 0.51 eV above the valence-band top its energy is below zero, so it would form until it had pushed the Fermi level back.", "The level (+6/+3) lies inside r²SCAN's own valence band, and would leave the gap if it moved with that edge to HSE06's. The level (−2/−3) lies inside r²SCAN's own conduction band, and would leave the gap if it moved with that edge to HSE06's.", "The chemical potentials rest on energies at 0 K in r²SCAN+rVV10, by our DFT code, of the elements, the host and any competing phases, each relaxed within its symmetry and searched for lower magnetic states in small cells. Those phases were picked from lists of known and predicted crystals by earlier calculations and learned potentials' estimates, so one may have been missed. Unmeasured cells that seem to be only the host with a little of the guest weren't counted.", "At a charge of −2 and −3 it has in effect taken one Sb's site in the first supercell, so the atom without a site is the host's."], "on HSE06": ["Our DFT code then relaxed the perfect cell and 24 of the defect's structures in HSE06, on the same lattice but without dispersion forces. The perfect cell's atoms moved by up to 0.03 Å, which gained 0.14 eV, and the defect's structures were given the same moves beforehand. The valence-band top and the gap of 1.84 eV are HSE06's by our DFT code for the crystal's own cell, whose atoms were relaxed likewise, but on a k-mesh and with its symmetry kept. That widened the gap by 0.01 eV.", "This hybrid lacks a form that a semilocal search found. A form at a charge of +7, which couldn't be counted, may leave +6 unstable, so the energy and levels at +6 aren't settled. At a charge of +7 a lower form was found that couldn't be counted, so its energy and levels aren't settled.", "At each structure's end our DFT code searched for a lower electronic state, with the net spin free. The atoms were held in that search, so it can miss a state that is lower only once they have moved. At a charge of +5 the state that counts is that search's, with four unpaired electrons, and lies 2.23 eV below the state with no net spin from which the search began, which is part of its gain on relaxing.", "At a charge of +6 the defect was also relaxed from the structure and spin that it has in DD-RSH-CAM, which gave no clearly lower state that it holds tightly. At a charge of −1 the defect was also relaxed from the structure and spin that it has in DD-RSH-CAM, which gave no clearly lower state that it holds tightly. At a charge of −3 the defect was also relaxed from the structure and spin that it has in DD-RSH-CAM, which gave a lower state than it had until then. Last, this hybrid relaxed the defect straight from each supplied structure. At −1, −2 and −3 that gave the state that counts, whose gain on relaxing is from there.", "With r²SCAN+rVV10, VASP also relaxed the states that are stable or nearly so in a larger supercell, of 120 atoms whose images lie 16.0 Å apart, and corrected them likewise. That changed their energies by +1.30 eV at +7, +1.00 eV at +6, +0.32 eV at +5, +0.25 eV at +3, +0.07 eV at +2, −0.06 eV at +1, +0.03 eV at 0, +0.02 eV at −1, +0.15 eV at −2 and +0.23 eV at −3. In that cell they and the perfect crystal were last relaxed with four k-points in place of one, which by itself changed their energies by up to 0.03 eV, except that a state with a trapped or a widely spread carrier kept one, and takes that change from a state without it. One more state was run in that cell, but at a charge of +4, a carrier that was held in the first cell didn't stay localised there by our test, which can be too strict, so its energy is less sure. HSE06 wasn't run in that cell, and its energies at those charges are given the same changes. A still larger cell might move a level by up to as much again, either way. Any other charge takes the change of the nearest one that was repeated.", "As the Fermi level rises through the gap, the defect's charge seems to go from +6 to +2, then −2. (+6/+2) isn't settled: at a charge of +4, a further electron may well be held like the one before it, but this method can't show by how much. The charge of +2 may not be stable at all, since the state at a charge of +4 may lie lower. (+2/−2) isn't settled, and came out 1.30 eV above the valence-band top and 0.54 eV below the conduction-band bottom. It takes more than one electron at once (negative U), and there the charge +1 lies 0.41 eV higher, 0 lies 0.14 eV higher and −1 lies 0.35 eV higher.", "Counting from the valence-band top, the study from r²SCAN+rVV10's energies, in HSE06's gap of 1.83 eV on r²SCAN's structure, has (+6/+3) at 0.20 eV; (+3/+2) at 0.28 eV; (+2/−2) at 1.29 eV; (−2/−3) at 1.78 eV.", "At a charge of +2, with five unpaired electrons and 88% of the atoms' spin on one Mn, it has 4 S at 2.34 to 2.41 Å. At a charge of +6, with five unpaired electrons and 91% of the atoms' spin on one Mn, it has 4 S at 2.43 to 2.56 Å, and one S atom has moved 1.8 Å off its site, and two S have formed a bond of 2.03 Å. At a charge of −2, with five unpaired electrons and 90% of the atoms' spin on one Mn, it has 5 S at 2.45 to 2.65 Å and 1 Sb at 2.97 Å, and one Sb atom has moved 2.6 Å away from it.", "In HSE06 some of the charge is in a band at a charge of +4, so that state is left out.", "The defect's own relaxation in HSE06 gained 0.25 eV at +7, 0.09 eV at +6, 2.79 eV at +5, 0.04 eV at +3, 0.03 eV at +2, 0.04 eV at +1, 0.07 eV at 0, 0.15 eV at −1, 0.10 eV at −2 and 0.07 eV at −3.", "The following capture's numbers are only for information, and aren't settled, since one of its two states isn't counted as stable. At a charge of −2 the defect can capture a hole from the valence-band top, which frees 0.95 eV. The atoms then move, by 8.6 amu^½ Å in mass-weighted distance, and give 0.44 eV to phonons, so the emission peaks at 0.52 eV. Of that relaxation, 0.04 eV is the correction for the cell's size, mostly for the ions' polarisation beyond it. The motion and its forces are only those within the cell. By the forces that set off that motion, the phonons' mean energy is 14 meV, and so the Huang–Rhys factor is 30. That makes the band 0.19 eV wide at half its height in the cold, and 0.36 eV at 300 K. The two states' parabolas cross 0.15 eV up, which is the classical barrier to capture without light. Any error in HSE06's gap passes into these energies. This capture is at the level (−1/−2), 0.95 eV above the valence-band top and 0.88 eV below the conduction-band bottom. That isn't among the levels above, since the state at a charge of −1 misses being stable by 0.35 eV where it comes nearest. In that state, with four unpaired electrons and 79% of the atoms' spin on one Mn, it has 5 S at 2.46 to 2.63 Å and 1 Sb at 2.98 Å, and one Sb atom has moved 2.7 Å away from it.", "At a charge of +7 and −3 at least one starting structure didn't settle, or moved atoms too far out for this cell, and is left out. Where Mn has a partly filled d or f shell, its levels are less sure, since its starting structures and spins come mostly from semilocal functionals, and a hybrid too can misplace such a shell. At a charge of +7 the search's last stage found a form 0.6 eV lower in PBEsol. It isn't counted, since it moved atoms too far out for this cell, may have distorted the crystal as a whole, or didn't settle in r²SCAN+rVV10, so such a state isn't ruled out, and the energy and levels at that charge may be off by as much. At a charge of +6 the correction for the cell's size is −0.7 eV. It takes the charge as a point, and hasn't been tested here at so high a charge, so what rests on that state is less sure than usual.", "These further numbers aren't settled. A state at a charge of +4 isn't counted, since some of the charge is in a band. If it is counted, then by HSE06's own states, at +7, +6, +5, +4, +3, +2, +1, 0, −1, −2 and −3, (+6/+2) lies 0.25 eV above the valence-band top, and the metastable (+5/+4) lies 0.75 eV above the valence-band top. The energy of so spread a hole depends on the cell. At its one k-point, the perfect crystal's highest filled level lies 0.21 eV below the valence-band top, and the hole gains up to 0.09 eV by exchange with itself.", "At a charge of −2 it has in effect taken one Sb's site in the first supercell, so the atom without a site is the host's."], "on DD-RSH-CAM": ["Our DFT code then relaxed the perfect cell and 24 of the defect's structures in DD-RSH-CAM, on the same lattice but without dispersion forces. The perfect cell's atoms moved by up to 0.03 Å, which gained 0.10 eV, and the defect's structures were given the same moves beforehand. The valence-band top and the gap of 1.81 eV are DD-RSH-CAM's by our DFT code for the crystal's own cell, whose atoms were relaxed likewise, but on a k-mesh and with its symmetry kept. That widened the gap by 0.01 eV. DD-RSH-CAM's share of exact exchange falls from 100% at short range to 9% at long range, which is the inverse of the crystal's electronic permittivity, and is half way between at 0.4 Å.", "This hybrid lacks a form that a semilocal search found. A form at a charge of +7, which couldn't be counted, may leave +6 unstable, so the energy and levels at +6 aren't settled. At a charge of +7 a lower form was found that couldn't be counted, so its energy and levels aren't settled.", "At each structure's end our DFT code searched for a lower electronic state, with the net spin free. The atoms were held in that search, so it can miss a state that is lower only once they have moved. At a charge of +5 the state that counts is that search's, with four unpaired electrons, and lies 4.22 eV below the state with no net spin from which the search began, which is part of its gain on relaxing.", "At a charge of +6 the defect was also relaxed from the structure and spin that it has in HSE06, which gave no clearly lower state that it holds tightly. At a charge of −1 the defect was also relaxed from the structure and spin that it has in HSE06, which gave no clearly lower state that it holds tightly. At a charge of −3 the defect was also relaxed from the structure and spin that it has in HSE06, which gave no clearly lower state that it holds tightly. Last, this hybrid relaxed the defect straight from each supplied structure. At −1, −2 and −3 that gave the state that counts, whose gain on relaxing is from there.", "With r²SCAN+rVV10, VASP also relaxed the states that are stable or nearly so in a larger supercell, of 120 atoms whose images lie 16.0 Å apart, and corrected them likewise. That changed their energies by +1.30 eV at +7, +1.00 eV at +6, +0.32 eV at +5, +0.25 eV at +3, +0.07 eV at +2, −0.06 eV at +1, +0.03 eV at 0, +0.02 eV at −1, +0.15 eV at −2 and +0.23 eV at −3. In that cell they and the perfect crystal were last relaxed with four k-points in place of one, which by itself changed their energies by up to 0.03 eV, except that a state with a trapped or a widely spread carrier kept one, and takes that change from a state without it. One more state was run in that cell, but at a charge of +4, a carrier that was held in the first cell didn't stay localised there by our test, which can be too strict, so its energy is less sure. DD-RSH-CAM wasn't run in that cell, and its energies at those charges are given the same changes. A still larger cell might move a level by up to as much again, either way. Any other charge takes the change of the nearest one that was repeated.", "As the Fermi level rises through the gap, the defect's charge seems to go from +6 to +2, then −2. (+6/+2) isn't settled: at a charge of +4, a further electron may well be held like the one before it, but this method can't show by how much. The charge of +2 may not be stable at all, since the state at a charge of +4 may lie lower. (+2/−2) isn't settled, and came out 1.27 eV above the valence-band top and 0.54 eV below the conduction-band bottom. It takes more than one electron at once (negative U), and there the charge +1 lies 0.46 eV higher, 0 lies 0.19 eV higher and −1 lies 0.29 eV higher.", "Counting from the valence-band top, the study from r²SCAN+rVV10's energies, in HSE06's gap of 1.8 eV, has (+6/+3) at 0.20 eV; (+3/+2) at 0.28 eV; (+2/−2) at 1.29 eV; (−2/−3) at 1.78 eV. That puts (+6/+3) 1.62 eV, (+3/+2) 1.55 eV, (+2/−2) 0.53 eV and (−2/−3) 0.05 eV below HSE06's conduction-band bottom.", "At a charge of +2, with five unpaired electrons and 92% of the atoms' spin on one Mn, it has 4 S at 2.37 to 2.45 Å. At a charge of +6, with five unpaired electrons and 94% of the atoms' spin on one Mn, it has 5 S at 2.46 to 2.85 Å, and one S atom has moved 1.8 Å off its site, and two S have formed a bond of 2.03 Å. At a charge of −2, with five unpaired electrons and 92% of the atoms' spin on one Mn, it has 5 S at 2.46 to 2.66 Å and 1 Sb at 2.95 Å, and one Sb atom has moved 2.6 Å away from it.", "In DD-RSH-CAM some of the charge is in a band at a charge of +4, so that state is left out.", "The defect's own relaxation in DD-RSH-CAM gained 0.45 eV at +7, 0.19 eV at +6, 5.39 eV at +5, 0.16 eV at +3, 0.06 eV at +2, 0.15 eV at +1, 0.13 eV at 0, 0.19 eV at −1, 0.09 eV at −2 and 0.08 eV at −3.", "The following capture's numbers are only for information, and aren't settled, since one of its two states isn't counted as stable. At a charge of −2 the defect can capture a hole from the valence-band top, which frees 0.98 eV. The atoms then move, by 7.6 amu^½ Å in mass-weighted distance, and give 0.44 eV to phonons, so the emission peaks at 0.54 eV. Of that relaxation, 0.04 eV is the correction for the cell's size, mostly for the ions' polarisation beyond it. The motion and its forces are only those within the cell. By the forces that set off that motion, the phonons' mean energy is 14 meV, and so the Huang–Rhys factor is 30. That makes the band 0.19 eV wide at half its height in the cold, and 0.36 eV at 300 K. The two states' parabolas cross 0.17 eV up, which is the classical barrier to capture without light. Any error in DD-RSH-CAM's gap passes into these energies. This capture is at the level (−1/−2), 0.98 eV above the valence-band top and 0.83 eV below the conduction-band bottom. That isn't among the levels above, since the state at a charge of −1 misses being stable by 0.29 eV where it comes nearest. In that state, with four unpaired electrons and 81% of the atoms' spin on one Mn, it has 5 S at 2.49 to 2.66 Å and 1 Sb at 3.00 Å, and one Sb atom has moved 2.7 Å away from it.", "At a charge of +7 and −3 at least one starting structure didn't settle, or moved atoms too far out for this cell, and is left out. Where Mn has a partly filled d or f shell, its levels are less sure, since its starting structures and spins come mostly from semilocal functionals, and a hybrid too can misplace such a shell. At a charge of +7 the search's last stage found a form 0.6 eV lower in PBEsol. It isn't counted, since it moved atoms too far out for this cell, may have distorted the crystal as a whole, or didn't settle in r²SCAN+rVV10, so such a state isn't ruled out, and the energy and levels at that charge may be off by as much. At a charge of +6 the correction for the cell's size is −0.5 eV. It takes the charge as a point, and hasn't been tested here at so high a charge, so what rests on that state is less sure than usual.", "These further numbers aren't settled. A state at a charge of +4 isn't counted, since some of the charge is in a band. If it is counted, then by DD-RSH-CAM's own states, at +7, +6, +5, +4, +3, +2, +1, 0, −1, −2 and −3, (+6/+2) lies 0.26 eV above the valence-band top, and the metastable (+5/+4) lies 0.73 eV above the valence-band top. The energy of so spread a hole depends on the cell. At its one k-point, the perfect crystal's highest filled level lies 0.22 eV below the valence-band top, and the hole gains up to 0.15 eV by exchange with itself.", "At a charge of −2 it has in effect taken one Sb's site in the first supercell, so the atom without a site is the host's."]}, "run_times": ["HSE06 single point, with a search for lower states, in our DFT code (60 atoms): 409 s on 8 vCPUs (Intel Xeon).", "HSE06 relaxation, with a search for lower states, in our DFT code, 23 runs (60 to 61 atoms): 423 to 3,710 s each on 8 vCPUs (AMD EPYC, Intel Xeon).", "HSE06 band edges of the host in our DFT code, 2 runs (20 atoms): 41 to 46 s each on 16 vCPUs (AMD EPYC).", "HSE06 relaxation of the host's own cell in our DFT code (20 atoms): 162 s on 8 vCPUs (Intel Xeon).", "DD-RSH-CAM single point, with a search for lower states, in our DFT code (60 atoms): 681 s on 8 vCPUs (Intel Xeon).", "DD-RSH-CAM relaxation, with a search for lower states, in our DFT code, 23 runs (60 to 61 atoms): 344 to 7,771 s each on 8 vCPUs (AMD EPYC, Intel Xeon).", "DD-RSH-CAM band edges of the host in our DFT code, 2 runs (20 atoms): 74 to 147 s each on 16 vCPUs (Intel Xeon).", "DD-RSH-CAM relaxation of the host's own cell in our DFT code (20 atoms): 129 s on 8 vCPUs (AMD EPYC).", "HSE06 relaxation, with a search for lower states, in our DFT code, 3 runs (61 atoms): 23 to 28 s each on one H100.", "HSE06 single point, with a search for lower states, in our DFT code (61 atoms): 15 s on one H100.", "DD-RSH-CAM relaxation, with a search for lower states, in our DFT code, 3 runs (61 atoms): 36 to 38 s each on one H100.", "DD-RSH-CAM single point, with a search for lower states, in our DFT code (61 atoms): 21 s on one H100.", "HSE06 single point of a reference in our DFT code (29 atoms): 716 s on 8 vCPUs (AMD EPYC).", "r²SCAN+rVV10 single point, with a search for lower states, in our DFT code, 6 runs (60 to 61 atoms): 76 to 181 s each on 8 vCPUs (AMD EPYC, AMD EPYC 9755, Intel Xeon).", "r²SCAN+rVV10 single point of a reference in our DFT code (29 atoms): 79 s on 8 vCPUs (AMD EPYC)."]}